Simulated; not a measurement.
{"formula": "RbTl3Br4", "space_group": "Cmmm", "property": "effective masses", "method": {"name": "r²SCAN+rVV10 without spin–orbit coupling or phonons, as the bare bands' conductivity masses, averaged over each edge's carriers at 300 K", "program": "The DFT code and BoltzTraP2 26.3.1", "known_error": "Without spin–orbit coupling, masses in compounds of Tl, Pb, Bi, Po or At can be far off, and in our tests on two lead chalcogenides were about four times the measured ones or more."}, "notes": ["A carrier's mass is the harmonic mean over directions.", "The distance to the next band is the least at one k-point, among the states within 0.1 eV of the edge.", "Spin–orbit coupling on its heavy atoms can change the masses markedly.", "Coordinates of k are in the reciprocal axes of the conventional cell.", "The remaining notes are on the crystal's structure and ground state.", "Without spin–orbit coupling, the gap in r²SCAN+rVV10 of a halide of Tl or Pb is typically about 10% too narrow.", "With spin–orbit coupling a gap in r²SCAN+rVV10 is usually too narrow, so it needn't be nearer the real one than the gap without."], "caution": "Some of these results are doubtful; see the notes after them.", "structure": {"cell": {"a": 9.423, "b": 13.319, "c": 4.71}, "sites": [["Rb", "2a", 0, 0, 0], ["Tl", "2b", 0.5, 0, 0], ["Tl", "4f", 0.25, 0.25, 0.5], ["Br", "4h", 0.2542, 0, 0.5], ["Br", "4i", 0, 0.2518, 0]], "relaxed_in": "r²SCAN+rVV10", "starting_structure": "a calculated one from the Alexandria database"}, "values": {"electron_mass_mₑ": 0.38, "electron_masses_by_direction_mₑ": {"along c": 0.29, "along a": 0.29, "along b": 0.99}, "electron_density_of_states_mass_mₑ": 0.65, "effective_density_of_conduction_states_at_300_K_per_cm3": 1.3e+19, "conduction_bottom_at": "zone-boundary point k = (0, 1, 0.5)", "distance_to_the_next_conduction_band_eV": 0.28, "hole_mass_mₑ": 0.45, "hole_density_of_states_mass_mₑ": 0.68, "effective_density_of_valence_states_at_300_K_per_cm3": 1.4e+19, "valence_top_at": "Γ", "distance_to_the_next_valence_band_eV": 0.81}, "ground_state": {"method": "r²SCAN+rVV10", "program": "dft", "energy_above_hull_meV_per_atom": 29, "magnetic_order": "none"}, "notes_on_the_results": {"notes": ["The valence band comes within 0.02 eV of its top at the zone-boundary point k = (0, 1, 0.5) too.", "With spin–orbit coupling the conduction bottom is at Γ, so the electrons' masses may differ from these."]}, "run_times": {"this_property": ["r²SCAN+rVV10 single point with band energies, 2 runs (8 atoms, 32 k-points): 8 s (bands at 59 k-points) and 9 s (bands at 45 k-points) on 4 vCPUs (AMD EPYC).", "r²SCAN+rVV10 single point with band energies, 4 runs (8 atoms, 32 k-points): from 7 s (bands at 153 k-points) to 10 s (bands at 212 k-points) on 16 vCPUs (AMD EPYC), summing to 35 s.", "BoltzTraP2, band interpolation and Boltzmann transport (8 atoms, 3 bands, 445 irreducible k-points): 16 s on 4 vCPUs (Intel Xeon).", "Together these used 12 vCPU-minutes."]}}